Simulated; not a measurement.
{"formula": "Zr2Fe3Ir", "space_group": "R-3m", "property": "optical response and colour of a metal", "method": {"name": "r²SCAN", "program": "dft", "known_error": "In our tests on 21 metals, its reflectance near 633 nm missed the measured one by 4 percentage points in the median, but by 19 to 28 in copper, TiN and AuAl₂, and in an earlier test by 38 in VN."}, "notes": ["The spectrum is that of independent particles, without local fields or spin–orbit coupling. The free electrons' damping isn't calculated, but taken as 0.1 eV. The transitions between bands are smeared by 0.1 eV, and their lifetimes, which would smooth peaks and dips, are left out.", "A reflectance is a flat surface's at normal incidence, and the colour is that of its mirror reflection in daylight. They and ε are means over polarisations. The film is free-standing and has that mean ε, and the sunlight is AM1.5G. The sphere is far smaller than the wavelength, and a value for a range is a mean over photon energy.", "These are the figures of the magnetic order that is given, and can change much with that order. The plasma energy and colour can be far off if the moments are false.", "The lowest plasmon is taken as the first energy at which ε₁ rises through zero with an ε₂ under 2, or under 5 if that zero is sharp. The strongest peak of energy loss can lie far higher. Over 8 eV ε₁ often grazes zero, so the plasmon can be many eV wide, and another zero could have counted. Its energy hasn't been tested against measurement.", "The remaining notes are on the crystal's structure and ground state.", "r²SCAN can give a metal moments that are too large, or that the real one lacks, and can choose the wrong order."], "structure": {"cell": {"a": 5.026, "c": 12.774}, "sites": [["Zr", "6c", 0, 0, 0.376], ["Fe", "9d", 0.5, 0, 0.5], ["Ir", "3a", 0, 0, 0]], "relaxed_in": "r²SCAN", "starting_structure": "a calculated one from the Alexandria database"}, "values": {"unscreened_plasma_energy_of_free_electrons_eV": 3.55, "polarisation_of_plasmon_and_onset": "none, as they are those of the mean ε", "lowest_plasmon_eV": 17.24, "interband_onset_eV": null, "reflectance_percent": {"450 nm": 52, "550 nm": 56, "633 nm": 61, "650 nm": 62}, "permittivity_at_633_nm": {"ε1": -3.2, "ε2": 28}, "interband_ε2": {"0.5 eV": 56, "0.75 eV": 44, "1 eV": 32, "1.25 eV": 32, "1.5 eV": 35, "2 eV": 27, "3 eV": 18, "5 eV": 10}, "plasmonic_quality_−ε1/ε2_at_633_nm": 0.11, "colour_CIELAB": {"L*": 80, "a*": 2, "b*": 4, "C*": 4}, "sunlight_absorbed_by_an_opaque_piece_percent": 41, "daylight_through_a_10_nm_film_percent": 19, "width_of_hyperbolic_range_eV": 0.0, "absorption_of_a_small_sphere_in_water_um2_per_um3": {"400 to 700 nm": 12, "700 to 1350 nm": 3.6}, "mean_interband_ε2_from_800_to_2500_nm": 38}, "ground_state": {"method": "r²SCAN", "program": "dft", "energy_above_hull_meV_per_atom": 0, "magnetic_order": "ferromagnetic"}, "notes_on_the_results": {"notes": ["The DFT code found the electrons' ground state again for the spectrum, with its own PAW datasets, at the structure that an earlier build had relaxed. The spectrum's ε₁ includes, at each photon energy, the part from the empty bands above those that are summed, and from the atoms' cores where their datasets allow that.", "The free electrons' plasma energy is 3.55 eV (3.5 across c and 3.6 along c). The mean ε₁ first rises through zero at 0.84 eV, but with an ε₂ of 40 that is too damped to count as a plasmon. The lowest zero that is sharp, or has little loss, is the plasmon at 17.24 eV.", "The mean ε₂ of the transitions between bands is already over 1 at 0.3 eV, the lowest energy that is looked at, so no onset is given. A clear window, in which it stays under 1 just above the plasmon, is looked for only where the plasmon lies under 5 eV.", "At 633 nm, depending on the polarisation, it reflects 60% across c and 63% along c, a contrast of 2 points by the unrounded values.", "The absorption of a small sphere of it in water has no strong, clear peak between 0.5 and 5 eV, but rises to 51 μm² per μm³ by 5 eV. The sphere's plasmon needs ε₁ near −3.5 and a small ε₂.", "From 2.69 eV to 3.26 eV, ε₁ is negative for one polarisation and positive for another, and that is the widest of several such stretches. But to count as hyperbolic it has to be larger in size than ε₂ in both, and no such range is 0.05 eV wide. Within that stretch it comes nearest at 2.89 eV, where ε is 1.1 + 18i across c and −1.2 + 20i along c.", "ε₁ only grazes zero at the plasmon of 17.24 eV, so a small change in ε₁ would remove that crossing. At energies just above the plasmon it stays under 0.02, and it turns negative again at 17.81 eV. Its widest positive stretch after that is from 18.20 eV to the spectrum's end, at 24.00 eV."]}, "run_times": {"this_property": ["r²SCAN single point with independent-particle optics (6 atoms, 1,024 k-points, 59 empty bands, k·p interpolation between the k-points, spin-polarised): 84 s on 16 vCPUs (Intel Xeon)."]}}